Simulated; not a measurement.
{"formula": "Ba2PdPaO6", "space_group": "P4/mmm", "property": "orbital make-up of the electronic states", "method": {"name": "r²SCAN, with Löwdin's projections of the states", "program": "our DFT code", "known_error": "In our tests on 61 crystals, our DFT code and VASP agreed within 0.05 eV on a centre and 1 point on a share nine times in ten, but another choice of orbitals often changes a share by 10 to 60% of itself, and typically moves a centre by 0.1 eV, or by 0.3 for an early metal's d and 0.7 for a metal's p."}, "notes": ["Our DFT code projects the states on free atoms' orbitals, made orthogonal by Löwdin's method, and our own script averages over energy, so counts and shares are approximate.", "A shell's centre is the mean energy of the middle 80% of its filled states, over all its element's atoms, and its marks are the means around their 10% and 90% points. Its count includes its share of the bonds, so a formally empty shell has one too.", "What a shell has below the lowest energy that is counted, as in the 2s bands of N, O and F, is left out, so its count can be short.", "Energies are from the Fermi level, and states are counted down to −12 eV, or −17 for Ba 5p. A shell may have gaps between its marks, so its centre is a mean and needn't be a level. Weight in a distant band can pull a mark far out, and the centre too.", "In reality the 5f states of Pa are much changed by spin–orbit coupling and by correlation, which are left out, so their figures are only a rough guide.", "Densities of states are of both spins, and are converged to about 5%, except beside narrow peaks and in dips. Those at the Fermi level are averaged over about 0.1 eV, so beside a steep edge they take in its tail.", "The rest of the states lies in shells that aren't named, such as most elements' outer s, or in no orbital, as between the atoms. Most metals' empty p shells aren't projected on, so their neighbours' counts and shares take in part of that weight.", "The empty d shell of Ba is projected on for the shares, and not for the counts.", "The d shells of Ba and Pa are wide enough to take in part of the neighbours' states, so their weight in the filled states and at the Fermi level can be too high.", "These states are calculated without spin–orbit coupling, which would split Ba 5p.", "The remaining notes are on the crystal's structure and ground state.", "Few compounds of Pa have been made, so a missing competing phase is likelier than usual."], "values": {"filled_shells": {"Ba 5p": {"electrons_per_atom": 5.9, "centre_eV": -12.37, "lower_mark_eV": -12.9, "upper_mark_eV": -11.6}, "Pd 4d": {"electrons_per_atom": 8.2, "centre_eV": -3.37, "lower_mark_eV": -5.7, "upper_mark_eV": -0.9}, "Pa 6d": {"electrons_per_atom": 1.7, "centre_eV": -4.98, "lower_mark_eV": -6.0, "upper_mark_eV": -3.2}, "Pa 5f": {"electrons_per_atom": 1.6, "centre_eV": -3.77, "lower_mark_eV": -5.0, "upper_mark_eV": -2.3}, "O 2p": {"electrons_per_atom": 4.8, "centre_eV": -3.62, "lower_mark_eV": -5.5, "upper_mark_eV": -1.7}}, "states_at_the_fermi_level_per_eV_per_atom": 0.078, "mean_states_per_eV_per_atom_in_ranges_from_the_fermi_level": {"−1.5 to 0 eV": 0.31, "−0.3 to 0 eV": 0.073, "0 to 0.3 eV": 0.09, "0 to 1.5 eV": 0.13}, "shares_at_the_fermi_level_percent": {"Pd 4d": 52, "O 2p": 34, "Pa 5f": 3, "Ba 5d": 1, "Pa 6d": 1, "the rest": 10}, "states_at_the_fermi_level_per_eV_per_atom_of_its_element": {"Ba 5d": 0.003, "Pd 4d": 0.41, "Pa 6d": 0.005, "Pa 5f": 0.022, "O 2p": 0.043}}, "structure": {"cell": {"a": 4.321, "c": 8.334}, "sites": [["Ba", "2g", 0, 0, 0.2087], ["Pd", "1c", 0.5, 0.5, 0], ["Pa", "1d", 0.5, 0.5, 0.5], ["O", "2e", 0, 0.5, 0.5], ["O", "2f", 0, 0.5, 0], ["O", "2h", 0.5, 0.5, 0.2447]], "relaxed_in": "r²SCAN", "starting_structure": "a calculated one from the Alexandria database"}, "ground_state": {"method": "r²SCAN", "program": "our DFT code", "energy_above_hull_meV_per_atom": 38, "magnetic_order": "none"}, "notes_on_the_results": {"notes": ["Within 1.5 eV of the Fermi level the density of states, per eV and atom and averaged over about 0.1 eV, is highest (0.71) at −1.15 eV. Within 1.5 eV of the Fermi level it is lowest (0.070) at −0.30 eV."]}, "run_times": {"this_property": ["Our DFT code, r²SCAN single point with density of states, 2 runs (10 atoms, 320 k-points, 1,800-point k-mesh for the density of states): 19 to 23 s each on 16 vCPUs (Intel Xeon).", "Of these, the runs added for the analysis of the shells (methods run: r²SCAN) used 6.1 vCPU-minutes.", "Of these, the runs added for the analysis of the Fermi level (methods run: r²SCAN) used 5.1 vCPU-minutes.", "A calculation may also rest on runs that weren't added for it."]}}